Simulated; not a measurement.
{"formula": "FeSnF4", "space_group": "P2_1/c", "property": "magnetic ground state among collinear orders", "method": {"name": "r²SCAN+U (U = 2.5 eV on Fe)", "program": "dft", "known_error": "On oxides and halides with a U in our tests, it told rightly whether a magnet has a net moment or is an antiferromagnet in 158 of 184, missed measured ordered moments by 0.3 μB on average, and gave an order to 10 of 11 that really have none. Its competing phases and elements may have used any of our builds. Put on one zero, their energies agreed within 0.13 meV per atom in nine of ten, but about one magnetic run in fifty ended in another state."}, "notes": ["The moments are spins alone, and a site's is that within a sphere whose radius is about 0.4 of its atom's shortest bond.", "A label such as F2 counts that element's sites, in the structure's order.", "The values with spin–orbit coupling rest on a further run, with no atom moved and the spins started along c. All the others leave it out.", "In our tests on five chlorides and bromides, the gap in r²SCAN with a U was up to 1.5 eV too narrow. We have tested no fluoride, whose gap may be several eV too narrow."], "caution": "Some of these results are doubtful; see the notes after them.", "values": {"magnetic_order": "antiferromagnetic", "kind_of_order_is_decided_in_this_method": true, "net_moment_μB_per_formula_unit": 0.0, "site_moments_μB": {"Fe": [3.44, -3.44], "F2": [0.03, -0.03]}, "with_spin_orbit": {"sizes_of_spin_moments_μB": {"Fe": 3.43}}, "without_it_on_the_same_k_points": {"sizes_of_spin_moments_μB": {"Fe": 3.43}}, "list_of_orders": [{"order": "spins opposed in all of the Fe–Fe pairs at 3.93 Å, all at 5.45 Å and none at 5.65 Å", "energy_meV_per_magnetic_atom": -5.9}, {"order": "the ground state's order (spins opposed in all of the Fe–Fe pairs at 3.93 Å, none at 5.45 Å and none at 5.65 Å)", "energy_meV_per_magnetic_atom": -5.8}, {"order": "spins opposed in half of the Fe–Fe pairs at 3.93 Å, none at 5.45 Å and all at 5.65 Å", "energy_meV_per_magnetic_atom": -3.3}, {"order": "spins opposed in half of the Fe–Fe pairs at 3.93 Å, all at 5.45 Å and none at 5.65 Å", "energy_meV_per_magnetic_atom": -3.2}, {"order": "parallel spins", "energy_meV_per_magnetic_atom": 0}]}, "structure": {"cell": {"a": 5.449, "b": 5.648, "c": 5.479, "beta": 92.49}, "sites": [["Fe", "2a", 0, 0, 0], ["Sn", "2d", 0.5, 0, 0.5], ["F", "4e", 0.1512, 0.1925, 0.7052], ["F", "4e", 0.3171, 0.6431, 0.6147]], "relaxed_in": "r²SCAN+U (U = 2.5 eV on Fe)", "starting_structure": "a calculated one from the Alexandria database"}, "ground_state": {"method": "r²SCAN+U", "program": "dft", "energy_above_hull_meV_per_atom": 102}, "notes_on_the_results": {"notes": ["By their coarse meshes of k-points, the list's energies can be several meV off.", "Another structure of this formula, one from Alexandria in space group P-1, lies 84 meV per atom below the crystal.", "Spins are opposed in all of the Fe–Fe pairs at 3.93 Å and in none at 5.45 Å. The spins form alternating (010) layers, 2.8 Å apart.", "This is the lowest state found from 11 collinear starts. The list's distances and energies, per Fe, are from rougher runs with fewer k-points, on the structure relaxed from parallel spins. With the full k-points, and relaxed only where that promised a gain, this state lies 5.8 meV per Fe below parallel spins. Relaxing this order promised next to no gain, so its structure is the one to which the parallel start relaxed. The list leaves out further states, from −3.2 up.", "The electrons with a U may settle in several states, and this is the lowest that a search found in this cell."]}}